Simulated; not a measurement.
{"series": "K in the voids of amorphous conductors", "what_changes": "the host", "about": "These values are gathered from the members' own records, and the series may have further members that aren't given here. A pair of members is compared in the methods that have both. The methods disagree on it if two put it in opposite orders, each by more than any stated margin, and it's otherwise too close to tell if one is within that margin. Signs are counted likewise. A percentage is null where the mean size is within the margin. Agreement between methods doesn't show that they're right.", "quantities": [{"quantity": "the mean solution energy of an extra atom that was put into a void, against its element, in eV", "methods_and_checks": [{"for": ["amorphous Al₆₀Ti₄₀", "amorphous Co₅₀Ta₅₀", "amorphous Co₅₀Ti₅₀", "amorphous Co₅₀Zr₅₀", "amorphous Co₅₅W₄₅", "amorphous Cu₅₀Ta₅₀", "amorphous Cu₅₀Zr₅₀", "amorphous Ir₄₅Ta₅₅", "amorphous Ni₅₀Ta₅₀", "amorphous Ni₅₅W₄₅", "amorphous Ni₆₀Nb₄₀", "amorphous Ru₅₀Ta₅₀", "amorphous Ru₅₀Ti₅₀", "amorphous Ru₅₀Zr₅₀", "amorphous Ru₇₀Ta₃₀", "amorphous Ti₆₀Ni₄₀"], "about": "Plane-wave PAW DFT, on paths that a learned potential proposed, in cells of 100 to 120 atoms that learned potentials quenched. The other methods are single points on them, and PBEsol's and RPBE's are scaled to their own volumes. This missed its check. In 16 scored cases in glasses of metals alone, the main method's mean barrier was on average 48% from the measured activation energy of diffusion (Hahn et al., 1987; Dörner and Mehrer, 1991; Sharma et al., 1994; Faupel et al., 2003; Rigoni et al., 2024), and too low in all, where our mark was 20%. So these single hops' barriers and rates shouldn't be taken for those of long-range diffusion. Changes between guests in one glass were off by a mean of 0.18 eV, or 65% of their measured size, and 8 of the 8 over 0.3 eV had the right sign. Ag's mean barrier in CuZr was 32% over a doubtful measurement that we had set aside beforehand. No solution energy was checked. Sites differ, so in nitrides and carbides a case's mean solution energy has a standard error of about 0.24 eV (34% of its typical size), and its mean barrier one of 0.23 eV (18%). In other hosts those are 0.16 eV (26%) and 0.18 eV (16%)."}, {"for": ["amorphous Co₂₀Fe₆₀B₂₀", "amorphous Co₆₉W₁₄P₁₇", "amorphous Ni₈₀P₂₀", "amorphous Pd₈₀Si₂₀", "amorphous Ru₇₂B₂₈", "amorphous Ru₈₀P₂₀"], "about": "Plane-wave PAW DFT, on paths that a learned potential proposed, in cells of 100 to 120 atoms that learned potentials quenched. The other methods are single points on them, and PBEsol's and RPBE's are scaled to their own volumes. This missed its check. In 16 scored cases in Pd–Cu–Si and Fe–Ni–B glasses, the main method's mean barrier was on average 58% from the measured activation energy of diffusion (as tabulated by Faupel et al., Rev. Mod. Phys., 2003), and too low in all, where our mark was 25%. So these single hops' barriers and rates shouldn't be taken for those of long-range diffusion. Changes between guests in one glass were off by a mean of 0.84 eV, or 95% of their measured size, and 29 of the 45 over 0.3 eV had the right sign. No solution energy was checked. Sites differ, so in nitrides and carbides a case's mean solution energy has a standard error of about 0.24 eV (34% of its typical size), and its mean barrier one of 0.23 eV (18%). In other hosts those are 0.16 eV (26%) and 0.18 eV (16%)."}, {"for": ["amorphous Hf₄₁Si₁₁N₄₈", "amorphous MoN", "amorphous Mo₂C", "amorphous NbN", "amorphous Ru₃₇Ta₃₇N₂₆", "amorphous Ru₄₆W₂₈N₂₆", "amorphous TaB₂", "amorphous TaC", "amorphous TaN", "amorphous Ta₂N", "amorphous Ta₃₆Si₁₄N₅₀", "amorphous Ta₃₉Al₁₄N₄₇", "amorphous Ta₄N", "amorphous Ta₄N₅", "amorphous Ta₄₀W₃₅Si₂₅", "amorphous Ta₅₀C₂₅N₂₅", "amorphous Ta₅₀N₃₂O₁₈", "amorphous Ta₅₀Si₂₀N₃₀", "amorphous Ta₇₅Si₂₅", "amorphous TiB₂", "amorphous TiN", "amorphous Ti₃₅Al₁₅N₅₀", "amorphous Ti₃₅Si₂₂N₄₃", "amorphous Ti₃₇Al₂₇C₃₆", "amorphous Ti₃₈B₂₅N₃₇", "amorphous Ti₄₂C₁₇N₄₁", "amorphous Ti₄₂Si₈N₅₀", "amorphous VN", "amorphous WN", "amorphous WSi₂", "amorphous W₂C", "amorphous W₂N", "amorphous W₃₆Si₁₄N₅₀", "amorphous W₃₉Si₂₃N₃₈", "amorphous W₄N", "amorphous W₅₀Si₂₀N₃₀", "amorphous W₆₄B₂₀N₁₆", "amorphous ZrB₂", "amorphous Zr₄₁Si₁₁N₄₈"], "about": "Plane-wave PAW DFT, on paths that a learned potential proposed, in cells of 100 to 120 atoms that learned potentials quenched. The other methods are single points on them, and PBEsol's and RPBE's are scaled to their own volumes. This missed its check. It rests on three loose measurements of Cu's activation energy, with a mark of 25% on average. The last probably includes the energy of solution, and our mean top over the element is 58% under it. We found no value that we could use for amorphous Ta–N, Ta–Si–N, Ti–Si–N, W–N or a carbide. In 32 scored cases in metallic glasses the same barrier was on average 53% off, and too low in all. So these single hops' barriers and rates shouldn't be taken for those of long-range diffusion. No solution energy was checked. Sites differ, so in nitrides and carbides a case's mean solution energy has a standard error of about 0.24 eV (34% of its typical size), and its mean barrier one of 0.23 eV (18%). In other hosts those are 0.16 eV (26%) and 0.18 eV (16%)."}], "members": [{"member": "amorphous Al₆₀Ti₄₀"}, {"member": "amorphous Co₂₀Fe₆₀B₂₀"}, {"member": "amorphous Co₅₀Ta₅₀"}, {"member": "amorphous Co₅₀Ti₅₀"}, {"member": "amorphous Co₅₀Zr₅₀"}, {"member": "amorphous Co₅₅W₄₅"}, {"member": "amorphous Co₆₉W₁₄P₁₇"}, {"member": "amorphous Cu₅₀Ta₅₀", "note": "In 4 of 6 places it took a host atom's site.", "r²SCAN": 4.28, "PBEsol": 4.24, "RPBE": 4.29}, {"member": "amorphous Cu₅₀Zr₅₀", "note": "In 3 of 6 places it took a host atom's site.", "r²SCAN": 3.72, "PBEsol": 3.68, "RPBE": 3.77}, {"member": "amorphous Hf₄₁Si₁₁N₄₈", "note": "Its record has doubts on 1 of 6 places.", "r²SCAN": 1.58, "PBEsol": 1.36, "RPBE": 2.02}, {"member": "amorphous Ir₄₅Ta₅₅", "note": "In 2 of 6 places it took a host atom's site.", "r²SCAN": 5.0, "PBEsol": 4.79, "RPBE": 5.09}, {"member": "amorphous MoN", "note": "In 1 of 6 places it took a host atom's site. Its record has doubts on 3 of 6 places.", "r²SCAN": 2.12, "PBEsol": 1.98, "RPBE": 2.55}, {"member": "amorphous Mo₂C", "note": "In 3 of 6 places it took a host atom's site.", "r²SCAN": 4.28, "PBEsol": 4.4, "RPBE": 4.67}, {"member": "amorphous NbN", "note": "In 1 of 6 places it took a host atom's site. Its record has doubts on 2 of 6 places.", "r²SCAN": 2.17, "PBEsol": 2.05, "RPBE": 2.68}, {"member": "amorphous Ni₅₀Ta₅₀", "note": "In 4 of 6 places it took a host atom's site.", "r²SCAN": 6.1, "PBEsol": 5.88, "RPBE": 6.03}, {"member": "amorphous Ni₅₅W₄₅", "note": "In 5 of 6 places it took a host atom's site.", "r²SCAN": 5.51, "PBEsol": 5.38, "RPBE": 5.53}, {"member": "amorphous Ni₆₀Nb₄₀", "note": "In 5 of 6 places it took a host atom's site.", "r²SCAN": 5.05, "PBEsol": 5.02, "RPBE": 5.01}, {"member": "amorphous Ni₈₀P₂₀"}, {"member": "amorphous Pd₈₀Si₂₀", "note": "In 5 of 6 places it took a host atom's site.", "r²SCAN": 1.72, "PBEsol": 2.02, "RPBE": 1.81}, {"member": "amorphous Ru₃₇Ta₃₇N₂₆", "note": "In 2 of 6 places it took a host atom's site. Its record has doubts on 1 of 6 places.", "r²SCAN": 2.73, "PBEsol": 2.64}, {"member": "amorphous Ru₄₆W₂₈N₂₆", "note": "In 1 of 6 places it took a host atom's site.", "r²SCAN": 1.22, "PBEsol": 1.44, "RPBE": 1.62}, {"member": "amorphous Ru₅₀Ta₅₀", "note": "In 3 of 6 places it took a host atom's site.", "r²SCAN": 5.43, "PBEsol": 5.34, "RPBE": 5.54}, {"member": "amorphous Ru₅₀Ti₅₀", "note": "5 of 6 places gave a value. In 1 of 6 places it took a host atom's site. Its record has doubts on 1 of 6 places.", "r²SCAN": 4.19, "PBEsol": 4.1, "RPBE": 4.27}, {"member": "amorphous Ru₅₀Zr₅₀", "note": "In 3 of 6 places it took a host atom's site.", "r²SCAN": 3.86, "PBEsol": 3.74, "RPBE": 3.96}, {"member": "amorphous Ru₇₀Ta₃₀", "note": "In 5 of 6 places it took a host atom's site. Its record has doubts on 1 of 6 places.", "r²SCAN": 5.19, "PBEsol": 5.14, "RPBE": 5.27}, {"member": "amorphous Ru₇₂B₂₈", "note": "In 5 of 6 places it took a host atom's site. Its record has doubts on 1 of 6 places.", "r²SCAN": 4.53, "PBEsol": 4.77, "RPBE": 4.8}, {"member": "amorphous Ru₈₀P₂₀", "note": "In 3 of 6 places it took a host atom's site. Its record has doubts on 1 of 6 places.", "r²SCAN": 3.66, "PBEsol": 3.79, "RPBE": 3.83}, {"member": "amorphous TaB₂", "r²SCAN": 5.22, "PBEsol": 4.9, "RPBE": 5.44}, {"member": "amorphous TaC", "note": "In 2 of 6 places it took a host atom's site. Its record has doubts on 3 of 6 places.", "r²SCAN": 2.39, "PBEsol": 2.09, "RPBE": 2.68}, {"member": "amorphous TaN", "note": "In 2 of 6 places it took a host atom's site. Its record has doubts on 4 of 6 places.", "r²SCAN": 2.19, "PBEsol": 1.92, "RPBE": 2.58}, {"member": "amorphous Ta₂N", "note": "In 2 of 6 places it took a host atom's site. Its record has doubts on 1 of 6 places.", "r²SCAN": 3.49, "PBEsol": 3.45, "RPBE": 3.68}, {"member": "amorphous Ta₃₆Si₁₄N₅₀", "note": "Its record has doubts on 3 of 6 places.", "r²SCAN": 1.31, "PBEsol": 0.98, "RPBE": 1.72}, {"member": "amorphous Ta₃₉Al₁₄N₄₇", "r²SCAN": 2.18, "PBEsol": 1.96, "RPBE": 2.57}, {"member": "amorphous Ta₄N", "note": "In 1 of 6 places it took a host atom's site. Its record has doubts on 1 of 6 places.", "r²SCAN": 4.57, "PBEsol": 4.5, "RPBE": 4.84}, {"member": "amorphous Ta₄N₅", "note": "Its record has doubts on 2 of 6 places.", "r²SCAN": 0.85, "PBEsol": 0.47, "RPBE": 1.28}, {"member": "amorphous Ta₄₀W₃₅Si₂₅", "note": "In 1 of 6 places it took a host atom's site.", "r²SCAN": 5.95, "PBEsol": 5.76, "RPBE": 6.11}, {"member": "amorphous Ta₅₀C₂₅N₂₅", "note": "Its record has doubts on 1 of 6 places.", "r²SCAN": 3.41, "PBEsol": 3.09, "RPBE": 3.68}, {"member": "amorphous Ta₅₀N₃₂O₁₈", "note": "In 1 of 6 places it took a host atom's site. Its record has doubts on 4 of 6 places.", "r²SCAN": -0.17, "PBEsol": -0.23, "RPBE": 0.46}, {"member": "amorphous Ta₅₀Si₂₀N₃₀"}, {"member": "amorphous Ta₇₅Si₂₅", "note": "In 4 of 6 places it took a host atom's site.", "r²SCAN": 6.31, "PBEsol": 6.1, "RPBE": 6.38}, {"member": "amorphous TiB₂", "note": "In 3 of 6 places it took a host atom's site. Its record has doubts on 3 of 6 places.", "r²SCAN": 3.14, "RPBE": 3.5}, {"member": "amorphous TiN", "note": "Its record has doubts on 3 of 4 places.", "r²SCAN": 2.75, "PBEsol": 2.42, "RPBE": 3.01}, {"member": "amorphous Ti₃₅Al₁₅N₅₀", "r²SCAN": 2.14, "PBEsol": 1.9, "RPBE": 2.49}, {"member": "amorphous Ti₃₅Si₂₂N₄₃"}, {"member": "amorphous Ti₃₇Al₂₇C₃₆", "note": "In 3 of 6 places it took a host atom's site. Its record has doubts on 3 of 6 places.", "r²SCAN": 2.91, "PBEsol": 2.75, "RPBE": 3.09}, {"member": "amorphous Ti₃₈B₂₅N₃₇", "note": "In 1 of 6 places it took a host atom's site. Its record has doubts on 1 of 6 places.", "PBEsol": 1.82, "RPBE": 2.35}, {"member": "amorphous Ti₄₂C₁₇N₄₁", "r²SCAN": 0.97, "PBEsol": 0.81, "RPBE": 1.54}, {"member": "amorphous Ti₄₂Si₈N₅₀", "note": "Its record has doubts on 1 of 6 places.", "r²SCAN": 0.89, "PBEsol": 0.58, "RPBE": 1.33}, {"member": "amorphous Ti₆₀Ni₄₀"}, {"member": "amorphous VN"}, {"member": "amorphous WN", "note": "Its record has doubts on 4 of 6 places.", "PBEsol": 1.04, "RPBE": 1.57}, {"member": "amorphous WSi₂", "note": "In 2 of 6 places it took a host atom's site. Its record has doubts on 3 of 6 places.", "r²SCAN": 2.9, "PBEsol": 2.81, "RPBE": 3.11}, {"member": "amorphous W₂C", "note": "In 4 of 6 places it took a host atom's site. Its record has doubts on 2 of 6 places.", "r²SCAN": 5.3, "PBEsol": 5.22, "RPBE": 5.51}, {"member": "amorphous W₂N", "note": "In 1 of 6 places it took a host atom's site. Its record has doubts on 1 of 6 places.", "r²SCAN": 1.42, "PBEsol": 1.49, "RPBE": 1.82}, {"member": "amorphous W₃₆Si₁₄N₅₀", "note": "Its record has doubts on 3 of 6 places.", "r²SCAN": -0.24, "PBEsol": -0.25, "RPBE": 0.37}, {"member": "amorphous W₃₉Si₂₃N₃₈", "note": "In 1 of 6 places it took a host atom's site. Its record has doubts on 2 of 6 places.", "r²SCAN": 0.39, "PBEsol": 0.16, "RPBE": 0.81}, {"member": "amorphous W₄N", "note": "In 3 of 6 places it took a host atom's site.", "r²SCAN": 4.26, "PBEsol": 4.29, "RPBE": 4.47}, {"member": "amorphous W₅₀Si₂₀N₃₀", "note": "Its record has doubts on 1 of 6 places.", "PBEsol": 2.69, "RPBE": 3.17}, {"member": "amorphous W₆₄B₂₀N₁₆", "note": "In 2 of 6 places it took a host atom's site.", "r²SCAN": 4.39, "PBEsol": 4.29, "RPBE": 4.72}, {"member": "amorphous ZrB₂", "r²SCAN": 4.07, "PBEsol": 3.98, "RPBE": 4.43}, {"member": "amorphous Zr₄₁Si₁₁N₄₈", "note": "Its record has doubts on 2 of 6 places.", "r²SCAN": 0.82, "PBEsol": 0.62, "RPBE": 1.24}]}, {"quantity": "the mean barrier of the lowest single hop that was found from where it came to rest, in eV", "methods_and_checks": [{"for": ["amorphous Al₆₀Ti₄₀", "amorphous Co₅₀Ta₅₀", "amorphous Co₅₀Ti₅₀", "amorphous Co₅₀Zr₅₀", "amorphous Co₅₅W₄₅", "amorphous Cu₅₀Ta₅₀", "amorphous Cu₅₀Zr₅₀", "amorphous Ir₄₅Ta₅₅", "amorphous Ni₅₀Ta₅₀", "amorphous Ni₅₅W₄₅", "amorphous Ni₆₀Nb₄₀", "amorphous Ru₅₀Ta₅₀", "amorphous Ru₅₀Ti₅₀", "amorphous Ru₅₀Zr₅₀", "amorphous Ru₇₀Ta₃₀", "amorphous Ti₆₀Ni₄₀"], "about": "Plane-wave PAW DFT, on paths that a learned potential proposed, in cells of 100 to 120 atoms that learned potentials quenched. The other methods are single points on them, and PBEsol's and RPBE's are scaled to their own volumes. This missed its check. In 16 scored cases in glasses of metals alone, the main method's mean barrier was on average 48% from the measured activation energy of diffusion (Hahn et al., 1987; Dörner and Mehrer, 1991; Sharma et al., 1994; Faupel et al., 2003; Rigoni et al., 2024), and too low in all, where our mark was 20%. So these single hops' barriers and rates shouldn't be taken for those of long-range diffusion. Changes between guests in one glass were off by a mean of 0.18 eV, or 65% of their measured size, and 8 of the 8 over 0.3 eV had the right sign. Ag's mean barrier in CuZr was 32% over a doubtful measurement that we had set aside beforehand. No solution energy was checked. Sites differ, so in nitrides and carbides a case's mean solution energy has a standard error of about 0.24 eV (34% of its typical size), and its mean barrier one of 0.23 eV (18%). In other hosts those are 0.16 eV (26%) and 0.18 eV (16%)."}, {"for": ["amorphous Co₂₀Fe₆₀B₂₀", "amorphous Co₆₉W₁₄P₁₇", "amorphous Ni₈₀P₂₀", "amorphous Pd₈₀Si₂₀", "amorphous Ru₇₂B₂₈", "amorphous Ru₈₀P₂₀"], "about": "Plane-wave PAW DFT, on paths that a learned potential proposed, in cells of 100 to 120 atoms that learned potentials quenched. The other methods are single points on them, and PBEsol's and RPBE's are scaled to their own volumes. This missed its check. In 16 scored cases in Pd–Cu–Si and Fe–Ni–B glasses, the main method's mean barrier was on average 58% from the measured activation energy of diffusion (as tabulated by Faupel et al., Rev. Mod. Phys., 2003), and too low in all, where our mark was 25%. So these single hops' barriers and rates shouldn't be taken for those of long-range diffusion. Changes between guests in one glass were off by a mean of 0.84 eV, or 95% of their measured size, and 29 of the 45 over 0.3 eV had the right sign. No solution energy was checked. Sites differ, so in nitrides and carbides a case's mean solution energy has a standard error of about 0.24 eV (34% of its typical size), and its mean barrier one of 0.23 eV (18%). In other hosts those are 0.16 eV (26%) and 0.18 eV (16%)."}, {"for": ["amorphous Hf₄₁Si₁₁N₄₈", "amorphous MoN", "amorphous Mo₂C", "amorphous NbN", "amorphous Ru₃₇Ta₃₇N₂₆", "amorphous Ru₄₆W₂₈N₂₆", "amorphous TaB₂", "amorphous TaC", "amorphous TaN", "amorphous Ta₂N", "amorphous Ta₃₆Si₁₄N₅₀", "amorphous Ta₃₉Al₁₄N₄₇", "amorphous Ta₄N", "amorphous Ta₄N₅", "amorphous Ta₄₀W₃₅Si₂₅", "amorphous Ta₅₀C₂₅N₂₅", "amorphous Ta₅₀N₃₂O₁₈", "amorphous Ta₅₀Si₂₀N₃₀", "amorphous Ta₇₅Si₂₅", "amorphous TiB₂", "amorphous TiN", "amorphous Ti₃₅Al₁₅N₅₀", "amorphous Ti₃₅Si₂₂N₄₃", "amorphous Ti₃₇Al₂₇C₃₆", "amorphous Ti₃₈B₂₅N₃₇", "amorphous Ti₄₂C₁₇N₄₁", "amorphous Ti₄₂Si₈N₅₀", "amorphous VN", "amorphous WN", "amorphous WSi₂", "amorphous W₂C", "amorphous W₂N", "amorphous W₃₆Si₁₄N₅₀", "amorphous W₃₉Si₂₃N₃₈", "amorphous W₄N", "amorphous W₅₀Si₂₀N₃₀", "amorphous W₆₄B₂₀N₁₆", "amorphous ZrB₂", "amorphous Zr₄₁Si₁₁N₄₈"], "about": "Plane-wave PAW DFT, on paths that a learned potential proposed, in cells of 100 to 120 atoms that learned potentials quenched. The other methods are single points on them, and PBEsol's and RPBE's are scaled to their own volumes. This missed its check. It rests on three loose measurements of Cu's activation energy, with a mark of 25% on average. The last probably includes the energy of solution, and our mean top over the element is 58% under it. We found no value that we could use for amorphous Ta–N, Ta–Si–N, Ti–Si–N, W–N or a carbide. In 32 scored cases in metallic glasses the same barrier was on average 53% off, and too low in all. So these single hops' barriers and rates shouldn't be taken for those of long-range diffusion. No solution energy was checked. Sites differ, so in nitrides and carbides a case's mean solution energy has a standard error of about 0.24 eV (34% of its typical size), and its mean barrier one of 0.23 eV (18%). In other hosts those are 0.16 eV (26%) and 0.18 eV (16%)."}], "members": [{"member": "amorphous Al₆₀Ti₄₀"}, {"member": "amorphous Co₂₀Fe₆₀B₂₀"}, {"member": "amorphous Co₅₀Ta₅₀"}, {"member": "amorphous Co₅₀Ti₅₀"}, {"member": "amorphous Co₅₀Zr₅₀"}, {"member": "amorphous Co₅₅W₄₅"}, {"member": "amorphous Co₆₉W₁₄P₁₇"}, {"member": "amorphous Cu₅₀Ta₅₀", "note": "In 4 of 6 places it took a host atom's site.", "r²SCAN": 1.44, "PBEsol": 1.42, "RPBE": 1.32}, {"member": "amorphous Cu₅₀Zr₅₀", "note": "In 3 of 6 places it took a host atom's site.", "r²SCAN": 0.94, "PBEsol": 0.89, "RPBE": 0.83}, {"member": "amorphous Hf₄₁Si₁₁N₄₈", "note": "Its record has doubts on 1 of 6 places.", "r²SCAN": 1.07, "PBEsol": 0.94, "RPBE": 0.93}, {"member": "amorphous Ir₄₅Ta₅₅", "note": "In 2 of 6 places it took a host atom's site.", "r²SCAN": 2.33, "PBEsol": 2.24, "RPBE": 2.18}, {"member": "amorphous MoN", "note": "In 1 of 6 places it took a host atom's site. Its record has doubts on 3 of 6 places.", "r²SCAN": 1.71, "PBEsol": 1.61, "RPBE": 1.45}, {"member": "amorphous Mo₂C", "note": "5 of 6 places gave a value. In 3 of 6 places it took a host atom's site.", "r²SCAN": 4.09, "PBEsol": 4.08, "RPBE": 3.91}, {"member": "amorphous NbN", "note": "In 1 of 6 places it took a host atom's site. Its record has doubts on 2 of 6 places.", "r²SCAN": 3.65, "PBEsol": 3.62, "RPBE": 3.32}, {"member": "amorphous Ni₅₀Ta₅₀", "note": "In 4 of 6 places it took a host atom's site.", "r²SCAN": 1.32, "PBEsol": 1.4, "RPBE": 1.3}, {"member": "amorphous Ni₅₅W₄₅", "note": "In 5 of 6 places it took a host atom's site.", "RPBE": 1.87}, {"member": "amorphous Ni₆₀Nb₄₀", "note": "In 5 of 6 places it took a host atom's site.", "r²SCAN": 1.61, "PBEsol": 1.62, "RPBE": 1.51}, {"member": "amorphous Ni₈₀P₂₀"}, {"member": "amorphous Pd₈₀Si₂₀", "note": "In 5 of 6 places it took a host atom's site.", "r²SCAN": 1.29, "PBEsol": 1.31, "RPBE": 1.23}, {"member": "amorphous Ru₃₇Ta₃₇N₂₆", "note": "5 of 6 places gave a value. In 2 of 6 places it took a host atom's site. Its record has doubts on 1 of 6 places.", "r²SCAN": 2.5, "PBEsol": 2.46, "RPBE": 2.17}, {"member": "amorphous Ru₄₆W₂₈N₂₆", "note": "In 1 of 6 places it took a host atom's site.", "r²SCAN": 3.32, "PBEsol": 3.25, "RPBE": 2.99}, {"member": "amorphous Ru₅₀Ta₅₀", "note": "In 3 of 6 places it took a host atom's site.", "r²SCAN": 1.28, "PBEsol": 1.26, "RPBE": 1.27}, {"member": "amorphous Ru₅₀Ti₅₀", "note": "5 of 6 places gave a value. In 1 of 6 places it took a host atom's site. Its record has doubts on 1 of 6 places.", "r²SCAN": 1.04, "PBEsol": 1.04, "RPBE": 0.94}, {"member": "amorphous Ru₅₀Zr₅₀", "note": "In 3 of 6 places it took a host atom's site.", "r²SCAN": 1.11, "PBEsol": 1.17, "RPBE": 1.07}, {"member": "amorphous Ru₇₀Ta₃₀", "note": "In 5 of 6 places it took a host atom's site. Its record has doubts on 1 of 6 places.", "r²SCAN": 1.79, "PBEsol": 1.89, "RPBE": 1.69}, {"member": "amorphous Ru₇₂B₂₈", "note": "In 5 of 6 places it took a host atom's site. Its record has doubts on 1 of 6 places.", "r²SCAN": 2.45, "PBEsol": 2.49, "RPBE": 2.35}, {"member": "amorphous Ru₈₀P₂₀", "note": "4 of 6 places gave a value. In 3 of 6 places it took a host atom's site. Its record has doubts on 1 of 6 places.", "r²SCAN": 1.95, "PBEsol": 2.19, "RPBE": 1.8}, {"member": "amorphous TaB₂", "note": "5 of 6 places gave a value.", "r²SCAN": 1.98, "PBEsol": 2.12, "RPBE": 1.88}, {"member": "amorphous TaC", "note": "5 of 6 places gave a value. In 2 of 6 places it took a host atom's site. Its record has doubts on 3 of 6 places.", "r²SCAN": 2.31, "PBEsol": 2.4, "RPBE": 2.17}, {"member": "amorphous TaN", "note": "5 of 6 places gave a value. In 2 of 6 places it took a host atom's site. Its record has doubts on 4 of 6 places.", "r²SCAN": 2.72, "PBEsol": 2.78, "RPBE": 2.43}, {"member": "amorphous Ta₂N", "note": "In 2 of 6 places it took a host atom's site. Its record has doubts on 1 of 6 places.", "PBEsol": 2.75, "RPBE": 2.65}, {"member": "amorphous Ta₃₆Si₁₄N₅₀", "note": "Its record has doubts on 3 of 6 places.", "r²SCAN": 2.34, "PBEsol": 2.27, "RPBE": 2.09}, {"member": "amorphous Ta₃₉Al₁₄N₄₇", "note": "5 of 6 places gave a value.", "PBEsol": 2.99}, {"member": "amorphous Ta₄N", "note": "5 of 6 places gave a value. In 1 of 6 places it took a host atom's site. Its record has doubts on 1 of 6 places.", "r²SCAN": 1.69, "PBEsol": 1.64, "RPBE": 1.54}, {"member": "amorphous Ta₄N₅", "note": "5 of 6 places gave a value. Its record has doubts on 2 of 6 places.", "r²SCAN": 3.72, "PBEsol": 3.64, "RPBE": 3.45}, {"member": "amorphous Ta₄₀W₃₅Si₂₅", "note": "In 1 of 6 places it took a host atom's site.", "r²SCAN": 1.86, "PBEsol": 1.8, "RPBE": 1.74}, {"member": "amorphous Ta₅₀C₂₅N₂₅", "note": "Its record has doubts on 1 of 6 places.", "r²SCAN": 2.36, "PBEsol": 2.4, "RPBE": 2.19}, {"member": "amorphous Ta₅₀N₃₂O₁₈", "note": "4 of 6 places gave a value. In 1 of 6 places it took a host atom's site. Its record has doubts on 4 of 6 places.", "r²SCAN": 2.1, "PBEsol": 2.06, "RPBE": 1.78}, {"member": "amorphous Ta₅₀Si₂₀N₃₀", "note": "In 3 of 6 places it took a host atom's site. Its record has doubts on 1 of 6 places.", "r²SCAN": 2.12, "PBEsol": 1.94, "RPBE": 1.93}, {"member": "amorphous Ta₇₅Si₂₅", "note": "In 4 of 6 places it took a host atom's site.", "r²SCAN": 1.68, "PBEsol": 1.57, "RPBE": 1.64}, {"member": "amorphous TiB₂", "note": "3 of 6 places gave a value. In 3 of 6 places it took a host atom's site. Its record has doubts on 3 of 6 places.", "r²SCAN": 3.78, "PBEsol": 3.79, "RPBE": 3.6}, {"member": "amorphous TiN", "note": "Its record has doubts on 3 of 4 places.", "r²SCAN": 2.08, "PBEsol": 2.1, "RPBE": 2.02}, {"member": "amorphous Ti₃₅Al₁₅N₅₀", "r²SCAN": 2.06, "PBEsol": 1.96, "RPBE": 1.87}, {"member": "amorphous Ti₃₅Si₂₂N₄₃"}, {"member": "amorphous Ti₃₇Al₂₇C₃₆", "note": "In 3 of 6 places it took a host atom's site. Its record has doubts on 3 of 6 places.", "r²SCAN": 1.5, "PBEsol": 1.45, "RPBE": 1.41}, {"member": "amorphous Ti₃₈B₂₅N₃₇", "note": "4 of 6 places gave a value. In 1 of 6 places it took a host atom's site. Its record has doubts on 1 of 6 places.", "PBEsol": 2.43, "RPBE": 2.24}, {"member": "amorphous Ti₄₂C₁₇N₄₁", "r²SCAN": 1.07, "PBEsol": 1.0, "RPBE": 0.93}, {"member": "amorphous Ti₄₂Si₈N₅₀", "note": "Its record has doubts on 1 of 6 places.", "r²SCAN": 2.71, "PBEsol": 2.63, "RPBE": 2.48}, {"member": "amorphous Ti₆₀Ni₄₀"}, {"member": "amorphous VN"}, {"member": "amorphous WN", "note": "Its record has doubts on 4 of 6 places.", "r²SCAN": 3.36, "PBEsol": 3.27, "RPBE": 3.02}, {"member": "amorphous WSi₂", "note": "In 2 of 6 places it took a host atom's site. Its record has doubts on 3 of 6 places.", "r²SCAN": 1.02, "PBEsol": 0.95, "RPBE": 0.88}, {"member": "amorphous W₂C", "note": "4 of 6 places gave a value. In 4 of 6 places it took a host atom's site. Its record has doubts on 2 of 6 places.", "PBEsol": 2.94}, {"member": "amorphous W₂N", "note": "4 of 6 places gave a value. In 1 of 6 places it took a host atom's site. Its record has doubts on 1 of 6 places.", "r²SCAN": 3.77, "PBEsol": 3.65, "RPBE": 3.42}, {"member": "amorphous W₃₆Si₁₄N₅₀", "note": "5 of 6 places gave a value. Its record has doubts on 3 of 6 places.", "r²SCAN": 2.67, "PBEsol": 2.49, "RPBE": 2.43}, {"member": "amorphous W₃₉Si₂₃N₃₈", "note": "5 of 6 places gave a value. In 1 of 6 places it took a host atom's site. Its record has doubts on 2 of 6 places.", "r²SCAN": 2.78, "PBEsol": 2.74, "RPBE": 2.55}, {"member": "amorphous W₄N", "note": "In 3 of 6 places it took a host atom's site.", "r²SCAN": 3.41, "PBEsol": 3.34, "RPBE": 3.18}, {"member": "amorphous W₅₀Si₂₀N₃₀", "note": "5 of 6 places gave a value. Its record has doubts on 1 of 6 places.", "r²SCAN": 2.52, "PBEsol": 2.5, "RPBE": 2.33}, {"member": "amorphous W₆₄B₂₀N₁₆", "note": "5 of 6 places gave a value. In 2 of 6 places it took a host atom's site.", "r²SCAN": 2.7, "PBEsol": 2.74, "RPBE": 2.51}, {"member": "amorphous ZrB₂", "r²SCAN": 2.73, "PBEsol": 2.92, "RPBE": 2.63}, {"member": "amorphous Zr₄₁Si₁₁N₄₈", "note": "Its record has doubts on 2 of 6 places.", "r²SCAN": 2.17, "PBEsol": 2.09, "RPBE": 1.9}]}, {"quantity": "the mean energy at that hop's top, against the guest's element, in eV", "methods_and_checks": [{"for": ["amorphous Al₆₀Ti₄₀", "amorphous Co₅₀Ta₅₀", "amorphous Co₅₀Ti₅₀", "amorphous Co₅₀Zr₅₀", "amorphous Co₅₅W₄₅", "amorphous Cu₅₀Ta₅₀", "amorphous Cu₅₀Zr₅₀", "amorphous Ir₄₅Ta₅₅", "amorphous Ni₅₀Ta₅₀", "amorphous Ni₅₅W₄₅", "amorphous Ni₆₀Nb₄₀", "amorphous Ru₅₀Ta₅₀", "amorphous Ru₅₀Ti₅₀", "amorphous Ru₅₀Zr₅₀", "amorphous Ru₇₀Ta₃₀", "amorphous Ti₆₀Ni₄₀"], "about": "Plane-wave PAW DFT, on paths that a learned potential proposed, in cells of 100 to 120 atoms that learned potentials quenched. The other methods are single points on them, and PBEsol's and RPBE's are scaled to their own volumes. This missed its check. In 16 scored cases in glasses of metals alone, the main method's mean barrier was on average 48% from the measured activation energy of diffusion (Hahn et al., 1987; Dörner and Mehrer, 1991; Sharma et al., 1994; Faupel et al., 2003; Rigoni et al., 2024), and too low in all, where our mark was 20%. So these single hops' barriers and rates shouldn't be taken for those of long-range diffusion. Changes between guests in one glass were off by a mean of 0.18 eV, or 65% of their measured size, and 8 of the 8 over 0.3 eV had the right sign. Ag's mean barrier in CuZr was 32% over a doubtful measurement that we had set aside beforehand. No solution energy was checked. Sites differ, so in nitrides and carbides a case's mean solution energy has a standard error of about 0.24 eV (34% of its typical size), and its mean barrier one of 0.23 eV (18%). In other hosts those are 0.16 eV (26%) and 0.18 eV (16%)."}, {"for": ["amorphous Co₂₀Fe₆₀B₂₀", "amorphous Co₆₉W₁₄P₁₇", "amorphous Ni₈₀P₂₀", "amorphous Pd₈₀Si₂₀", "amorphous Ru₇₂B₂₈", "amorphous Ru₈₀P₂₀"], "about": "Plane-wave PAW DFT, on paths that a learned potential proposed, in cells of 100 to 120 atoms that learned potentials quenched. The other methods are single points on them, and PBEsol's and RPBE's are scaled to their own volumes. This missed its check. In 16 scored cases in Pd–Cu–Si and Fe–Ni–B glasses, the main method's mean barrier was on average 58% from the measured activation energy of diffusion (as tabulated by Faupel et al., Rev. Mod. Phys., 2003), and too low in all, where our mark was 25%. So these single hops' barriers and rates shouldn't be taken for those of long-range diffusion. Changes between guests in one glass were off by a mean of 0.84 eV, or 95% of their measured size, and 29 of the 45 over 0.3 eV had the right sign. No solution energy was checked. Sites differ, so in nitrides and carbides a case's mean solution energy has a standard error of about 0.24 eV (34% of its typical size), and its mean barrier one of 0.23 eV (18%). In other hosts those are 0.16 eV (26%) and 0.18 eV (16%)."}, {"for": ["amorphous Hf₄₁Si₁₁N₄₈", "amorphous MoN", "amorphous Mo₂C", "amorphous NbN", "amorphous Ru₃₇Ta₃₇N₂₆", "amorphous Ru₄₆W₂₈N₂₆", "amorphous TaB₂", "amorphous TaC", "amorphous TaN", "amorphous Ta₂N", "amorphous Ta₃₆Si₁₄N₅₀", "amorphous Ta₃₉Al₁₄N₄₇", "amorphous Ta₄N", "amorphous Ta₄N₅", "amorphous Ta₄₀W₃₅Si₂₅", "amorphous Ta₅₀C₂₅N₂₅", "amorphous Ta₅₀N₃₂O₁₈", "amorphous Ta₅₀Si₂₀N₃₀", "amorphous Ta₇₅Si₂₅", "amorphous TiB₂", "amorphous TiN", "amorphous Ti₃₅Al₁₅N₅₀", "amorphous Ti₃₅Si₂₂N₄₃", "amorphous Ti₃₇Al₂₇C₃₆", "amorphous Ti₃₈B₂₅N₃₇", "amorphous Ti₄₂C₁₇N₄₁", "amorphous Ti₄₂Si₈N₅₀", "amorphous VN", "amorphous WN", "amorphous WSi₂", "amorphous W₂C", "amorphous W₂N", "amorphous W₃₆Si₁₄N₅₀", "amorphous W₃₉Si₂₃N₃₈", "amorphous W₄N", "amorphous W₅₀Si₂₀N₃₀", "amorphous W₆₄B₂₀N₁₆", "amorphous ZrB₂", "amorphous Zr₄₁Si₁₁N₄₈"], "about": "Plane-wave PAW DFT, on paths that a learned potential proposed, in cells of 100 to 120 atoms that learned potentials quenched. The other methods are single points on them, and PBEsol's and RPBE's are scaled to their own volumes. This missed its check. It rests on three loose measurements of Cu's activation energy, with a mark of 25% on average. The last probably includes the energy of solution, and our mean top over the element is 58% under it. We found no value that we could use for amorphous Ta–N, Ta–Si–N, Ti–Si–N, W–N or a carbide. In 32 scored cases in metallic glasses the same barrier was on average 53% off, and too low in all. So these single hops' barriers and rates shouldn't be taken for those of long-range diffusion. No solution energy was checked. Sites differ, so in nitrides and carbides a case's mean solution energy has a standard error of about 0.24 eV (34% of its typical size), and its mean barrier one of 0.23 eV (18%). In other hosts those are 0.16 eV (26%) and 0.18 eV (16%)."}], "members": [{"member": "amorphous Al₆₀Ti₄₀"}, {"member": "amorphous Co₂₀Fe₆₀B₂₀"}, {"member": "amorphous Co₅₀Ta₅₀"}, {"member": "amorphous Co₅₀Ti₅₀"}, {"member": "amorphous Co₅₀Zr₅₀"}, {"member": "amorphous Co₅₅W₄₅"}, {"member": "amorphous Co₆₉W₁₄P₁₇"}, {"member": "amorphous Cu₅₀Ta₅₀", "note": "In 4 of 6 places it took a host atom's site.", "r²SCAN": 5.72, "PBEsol": 5.67, "RPBE": 5.62}, {"member": "amorphous Cu₅₀Zr₅₀", "note": "In 3 of 6 places it took a host atom's site.", "r²SCAN": 4.66, "PBEsol": 4.57, "RPBE": 4.6}, {"member": "amorphous Hf₄₁Si₁₁N₄₈", "note": "Its record has doubts on 1 of 6 places.", "r²SCAN": 2.65, "PBEsol": 2.3, "RPBE": 2.95}, {"member": "amorphous Ir₄₅Ta₅₅", "note": "In 2 of 6 places it took a host atom's site.", "r²SCAN": 7.33, "PBEsol": 7.03, "RPBE": 7.27}, {"member": "amorphous MoN", "note": "In 1 of 6 places it took a host atom's site. Its record has doubts on 3 of 6 places.", "r²SCAN": 3.83, "PBEsol": 3.59, "RPBE": 4.0}, {"member": "amorphous Mo₂C", "note": "5 of 6 places gave a value. In 3 of 6 places it took a host atom's site.", "r²SCAN": 8.26, "PBEsol": 8.4, "RPBE": 8.45}, {"member": "amorphous NbN", "note": "In 1 of 6 places it took a host atom's site. Its record has doubts on 2 of 6 places.", "r²SCAN": 5.82, "PBEsol": 5.67, "RPBE": 6.0}, {"member": "amorphous Ni₅₀Ta₅₀", "note": "In 4 of 6 places it took a host atom's site.", "r²SCAN": 7.42, "PBEsol": 7.28, "RPBE": 7.32}, {"member": "amorphous Ni₅₅W₄₅", "note": "In 5 of 6 places it took a host atom's site.", "r²SCAN": 7.52, "PBEsol": 7.4, "RPBE": 7.4}, {"member": "amorphous Ni₆₀Nb₄₀", "note": "In 5 of 6 places it took a host atom's site.", "r²SCAN": 6.66, "PBEsol": 6.64, "RPBE": 6.53}, {"member": "amorphous Ni₈₀P₂₀"}, {"member": "amorphous Pd₈₀Si₂₀", "note": "In 5 of 6 places it took a host atom's site.", "r²SCAN": 3.01, "PBEsol": 3.33, "RPBE": 3.05}, {"member": "amorphous Ru₃₇Ta₃₇N₂₆", "note": "5 of 6 places gave a value. In 2 of 6 places it took a host atom's site. Its record has doubts on 1 of 6 places.", "r²SCAN": 5.14, "PBEsol": 5.0, "RPBE": 5.11}, {"member": "amorphous Ru₄₆W₂₈N₂₆", "note": "In 1 of 6 places it took a host atom's site.", "r²SCAN": 4.54, "PBEsol": 4.7, "RPBE": 4.6}, {"member": "amorphous Ru₅₀Ta₅₀", "note": "In 3 of 6 places it took a host atom's site.", "r²SCAN": 6.72, "PBEsol": 6.61, "RPBE": 6.82}, {"member": "amorphous Ru₅₀Ti₅₀", "note": "5 of 6 places gave a value. In 1 of 6 places it took a host atom's site. Its record has doubts on 1 of 6 places.", "r²SCAN": 5.23, "PBEsol": 5.14, "RPBE": 5.21}, {"member": "amorphous Ru₅₀Zr₅₀", "note": "In 3 of 6 places it took a host atom's site.", "r²SCAN": 4.97, "PBEsol": 4.9, "RPBE": 5.02}, {"member": "amorphous Ru₇₀Ta₃₀", "note": "In 5 of 6 places it took a host atom's site. Its record has doubts on 1 of 6 places.", "r²SCAN": 6.98, "PBEsol": 7.03, "RPBE": 6.96}, {"member": "amorphous Ru₇₂B₂₈", "note": "In 5 of 6 places it took a host atom's site. Its record has doubts on 1 of 6 places.", "r²SCAN": 6.98, "PBEsol": 7.27, "RPBE": 7.15}, {"member": "amorphous Ru₈₀P₂₀", "note": "4 of 6 places gave a value. In 3 of 6 places it took a host atom's site. Its record has doubts on 1 of 6 places.", "r²SCAN": 5.91, "PBEsol": 6.12, "RPBE": 5.9}, {"member": "amorphous TaB₂", "note": "5 of 6 places gave a value.", "r²SCAN": 7.44, "PBEsol": 7.27, "RPBE": 7.57}, {"member": "amorphous TaC", "note": "5 of 6 places gave a value. In 2 of 6 places it took a host atom's site. Its record has doubts on 3 of 6 places.", "r²SCAN": 4.57, "PBEsol": 4.39, "RPBE": 4.76}, {"member": "amorphous TaN", "note": "5 of 6 places gave a value. In 2 of 6 places it took a host atom's site. Its record has doubts on 4 of 6 places.", "r²SCAN": 5.14, "PBEsol": 4.91, "RPBE": 5.25}, {"member": "amorphous Ta₂N", "note": "In 2 of 6 places it took a host atom's site. Its record has doubts on 1 of 6 places.", "r²SCAN": 6.33, "PBEsol": 6.2, "RPBE": 6.33}, {"member": "amorphous Ta₃₆Si₁₄N₅₀", "note": "Its record has doubts on 3 of 6 places.", "r²SCAN": 3.65, "PBEsol": 3.25, "RPBE": 3.81}, {"member": "amorphous Ta₃₉Al₁₄N₄₇", "note": "5 of 6 places gave a value.", "r²SCAN": 4.89, "PBEsol": 4.72, "RPBE": 4.96}, {"member": "amorphous Ta₄N", "note": "5 of 6 places gave a value. In 1 of 6 places it took a host atom's site. Its record has doubts on 1 of 6 places.", "r²SCAN": 6.48, "PBEsol": 6.34, "RPBE": 6.61}, {"member": "amorphous Ta₄N₅", "note": "5 of 6 places gave a value. Its record has doubts on 2 of 6 places.", "r²SCAN": 4.74, "PBEsol": 4.22, "RPBE": 4.9}, {"member": "amorphous Ta₄₀W₃₅Si₂₅", "note": "In 1 of 6 places it took a host atom's site.", "r²SCAN": 7.81, "PBEsol": 7.55, "RPBE": 7.85}, {"member": "amorphous Ta₅₀C₂₅N₂₅", "note": "Its record has doubts on 1 of 6 places.", "r²SCAN": 5.77, "PBEsol": 5.49, "RPBE": 5.87}, {"member": "amorphous Ta₅₀N₃₂O₁₈", "note": "4 of 6 places gave a value. In 1 of 6 places it took a host atom's site. Its record has doubts on 4 of 6 places.", "r²SCAN": 2.35, "PBEsol": 2.27, "RPBE": 2.78}, {"member": "amorphous Ta₅₀Si₂₀N₃₀"}, {"member": "amorphous Ta₇₅Si₂₅", "note": "In 4 of 6 places it took a host atom's site.", "r²SCAN": 7.99, "PBEsol": 7.67, "RPBE": 8.02}, {"member": "amorphous TiB₂", "note": "3 of 6 places gave a value. In 3 of 6 places it took a host atom's site. Its record has doubts on 3 of 6 places.", "r²SCAN": 7.78, "PBEsol": 7.76, "RPBE": 7.96}, {"member": "amorphous TiN", "note": "Its record has doubts on 3 of 4 places.", "r²SCAN": 4.83, "PBEsol": 4.52, "RPBE": 5.02}, {"member": "amorphous Ti₃₅Al₁₅N₅₀", "r²SCAN": 4.2, "PBEsol": 3.86, "RPBE": 4.37}, {"member": "amorphous Ti₃₅Si₂₂N₄₃"}, {"member": "amorphous Ti₃₇Al₂₇C₃₆", "note": "In 3 of 6 places it took a host atom's site. Its record has doubts on 3 of 6 places.", "r²SCAN": 4.4, "PBEsol": 4.2, "RPBE": 4.5}, {"member": "amorphous Ti₃₈B₂₅N₃₇", "note": "4 of 6 places gave a value. In 1 of 6 places it took a host atom's site. Its record has doubts on 1 of 6 places.", "r²SCAN": 5.18, "PBEsol": 4.79, "RPBE": 5.23}, {"member": "amorphous Ti₄₂C₁₇N₄₁", "r²SCAN": 2.04, "PBEsol": 1.81, "RPBE": 2.47}, {"member": "amorphous Ti₄₂Si₈N₅₀", "note": "Its record has doubts on 1 of 6 places.", "r²SCAN": 3.61, "PBEsol": 3.21, "RPBE": 3.81}, {"member": "amorphous Ti₆₀Ni₄₀"}, {"member": "amorphous VN"}, {"member": "amorphous WN", "note": "Its record has doubts on 4 of 6 places.", "r²SCAN": 4.49, "PBEsol": 4.32, "RPBE": 4.59}, {"member": "amorphous WSi₂", "note": "In 2 of 6 places it took a host atom's site. Its record has doubts on 3 of 6 places.", "r²SCAN": 3.92, "PBEsol": 3.76, "RPBE": 3.99}, {"member": "amorphous W₂C", "note": "4 of 6 places gave a value. In 4 of 6 places it took a host atom's site. Its record has doubts on 2 of 6 places.", "r²SCAN": 8.8, "PBEsol": 8.55, "RPBE": 8.87}, {"member": "amorphous W₂N", "note": "4 of 6 places gave a value. In 1 of 6 places it took a host atom's site. Its record has doubts on 1 of 6 places.", "r²SCAN": 5.35, "PBEsol": 5.32, "RPBE": 5.36}, {"member": "amorphous W₃₆Si₁₄N₅₀", "note": "5 of 6 places gave a value. Its record has doubts on 3 of 6 places.", "r²SCAN": 2.62, "PBEsol": 2.42, "RPBE": 2.96}, {"member": "amorphous W₃₉Si₂₃N₃₈", "note": "5 of 6 places gave a value. In 1 of 6 places it took a host atom's site. Its record has doubts on 2 of 6 places.", "r²SCAN": 3.47, "PBEsol": 3.2, "RPBE": 3.69}, {"member": "amorphous W₄N", "note": "In 3 of 6 places it took a host atom's site.", "r²SCAN": 7.67, "PBEsol": 7.63, "RPBE": 7.65}, {"member": "amorphous W₅₀Si₂₀N₃₀", "note": "5 of 6 places gave a value. Its record has doubts on 1 of 6 places.", "r²SCAN": 5.35, "PBEsol": 5.16, "RPBE": 5.48}, {"member": "amorphous W₆₄B₂₀N₁₆", "note": "5 of 6 places gave a value. In 2 of 6 places it took a host atom's site.", "r²SCAN": 7.32, "PBEsol": 7.19, "RPBE": 7.45}, {"member": "amorphous ZrB₂", "r²SCAN": 6.8, "PBEsol": 6.9, "RPBE": 7.07}, {"member": "amorphous Zr₄₁Si₁₁N₄₈", "note": "Its record has doubts on 2 of 6 places.", "r²SCAN": 2.99, "PBEsol": 2.71, "RPBE": 3.14}]}]}